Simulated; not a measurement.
{"formula": "Hf5TaFe6", "space_group": "Cmmm", "property": "Bader charges", "method": {"name": "r²SCAN, with Bader's analysis of the density", "program": "our DFT code", "known_error": "In our tests on over 100 crystals, our DFT code's and VASP's mean charges of an element differed by 0.01 e in the median, and by about 0.3 e at most, in perchlorates, where our DFT code's match a calculation with all the electrons."}, "notes": ["Sites are numbered by element in the order of the structure's list, and are given only where an element's atoms differ by 0.05 e or more.", "A Bader charge is not an oxidation state: in a salt it's usually smaller, and in an alloy it also counts how the atoms share the space.", "Our own script averages the atoms' charges, and gives any maximum of the density on a bond between two like atoms of a non-metal or metalloid to those atoms.", "Electrons between the atoms, as in an electride, count as an atom's unless the density has a maximum there.", "The values leave out spin–orbit coupling.", "The remaining notes are on the crystal's structure and ground state.", "r²SCAN puts the magnetic metals Cr, Fe and Co too low in energy beside many of their compounds, so one that has been made can seem unstable, most of all where that element is among its competing phases.", "r²SCAN can give a metal moments that are too large, or that the real one lacks, and can choose the wrong order."], "structure": {"cell": {"a": 4.439, "b": 13.315, "c": 6.185}, "sites": [["Hf", "2a", 0, 0, 0], ["Hf", "4i", 0, 0.3331, 0], ["Hf", "4j", 0, 0.3338, 0.5], ["Ta", "2d", 0, 0, 0.5], ["Fe", "4l", 0, 0.5, 0.2575], ["Fe", "8n", 0, 0.1631, 0.2537]], "relaxed_in": "r²SCAN", "starting_structure": "a calculated one from the Alexandria database"}, "values": {"mean_charges_e": {"Hf": 1.28, "Ta": 0.72, "Fe": -1.19}, "charges_of_unlike_sites_e": {"Fe1": -1.12, "Fe2": -1.22}, "mean_basin_volumes_Å3": {"Hf": 13.8, "Ta": 15.6, "Fe": 16.4}}, "ground_state": {"method": "r²SCAN", "program": "our DFT code", "energy_above_hull_meV_per_atom": 73, "magnetic_order": "antiferromagnetic"}, "run_times": {"this_property": ["Our DFT code, r²SCAN single point with Bader charges (12 atoms, 480 k-points, spin-polarised): 2.8 min on 16 vCPUs (AMD EPYC)."]}}